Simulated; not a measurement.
{"formula": "SnTe2", "space_group": "P2_1/m", "property": "Mössbauer parameters", "of": {"nucleus": "119Sn"}, "method": {"name": "r²SCAN+rVV10", "program": "dft", "known_error": "In our tests its isomer shifts missed 27 measured ones by 0.12 mm/s on average, and its splittings were typically a quarter off, and too large for tin(II)."}, "notes": ["The parameters are for atoms at rest. Velocities are for the γ ray of 23.87 keV. The splitting has the sign of eQVzz, for the excited level's tabulated quadrupole moment Q of −132 mb (Stone, IAEA, INDC(NDS)-0833, 2021).", "The isomer shift is against CaSnO₃ or SnO₂, from the density at the nucleus by a straight line that is fitted to the measured shifts of 27 sites. How well it ranks similar crystals hasn't been tested.", "Spin–orbit coupling is left out, which can move the gradients at and beside Sn and Te. In our tests it moved some heavy elements' by next to nothing, and Bi's in Bi₂Se₃ by over half."], "values": {"sites": {"Sn": {"isomer_shift_mm_per_s": 2.57, "quadrupole_splitting_mm_per_s": -0.65, "Vzz_1e21_V_per_m2": 7.48, "asymmetry": 0.53, "Vzz_axis": "at 73° to its shortest bond (to Te)"}}}, "structure": {"cell": {"a": 6.234, "b": 4.261, "c": 7.416, "beta": 100.94}, "sites": [["Sn", "2e", 0.0328, 0.25, 0.237], ["Te", "2e", 0.2659, 0.25, 0.9255], ["Te", "2e", 0.6748, 0.25, 0.5383]], "relaxed_in": "r²SCAN+rVV10", "starting_structure": "a calculated one from the Open Quantum Materials Database"}, "ground_state": {"method": "r²SCAN+rVV10", "program": "dft", "energy_above_hull_meV_per_atom": 48, "magnetic_order": "none"}, "notes_on_the_results": {"notes": ["By Löwdin's projections, Sn's valence shell holds 1.64 s and 2.22 p electrons, of which the p orbital along the axis of Vzz holds 0.69 electrons, and the two across it 0.76 each on average. These counts move charge from anions to cations, so they compare only between sites with like neighbours, and to about 0.03 electron. In our tests an imbalance of under 0.2 electron followed the gradient poorly. In a few test crystals an s electron was worth about +3.6 mm/s of shift, and a p electron −0.4.", "The remaining notes are on the crystal's structure and ground state.", "Another structure of this formula, one built by analogy with a form of SnS₂, in space group P6_3mc, lies 5 meV per atom below the crystal."]}, "run_times": {"this_property": ["r²SCAN+rVV10 single point with electric field gradients, 2 runs (6 atoms): 13 s (960 k-points) and 26 s (2,080 k-points) on 16 vCPUs (AMD EPYC).", "r²SCAN+rVV10 single point (6 atoms, 448 k-points): 11 s on 16 vCPUs (AMD EPYC).", "Together these used 13 vCPU-minutes."]}}